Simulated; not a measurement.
{"formula": "CsErGeTe3", "space_group": "P2_1/m", "property": "relaxed structure and formation energy", "method": {"name": "r²SCAN+rVV10", "program": "our DFT code"}, "notes": ["A learned potential took the relaxation's first steps, and DFT finished it. No distortion of lower symmetry was looked for, except any that an order of spins or orbitals brings, so the crystal may be unstable against one.", "The values with spin–orbit coupling rest on a further run, with no atom moved. All the others leave it out. In our tests on six compounds, our DFT code and VASP differed by 0.01 eV per atom on average in the coupling's effect on the formation energy.", "The hull is built from a list of measured and predicted phases of these elements, in the same method. Most of those were relaxed by a learned potential and then loosely by DFT, which in a few left the potential's cell as it was.", "A label such as Te1 counts that element's sites, in the structure's order.", "Our list of phases has no other structure of this formula, so none was compared.", "Er is calculated as trivalent, with its 4f electrons held in the core, so their moment and levels are left out. Its PAW file is pslibrary's, regenerated with an added f projector that was set by agreement with VASP.", "Holding 4f in the core leaves false steps in formation energy from one lanthanide to the next. The energy above the hull mostly cancels these steps. A frozen 4f shell overstates the lanthanides' contraction. In our r²SCAN tests against measured cells, insulators' volumes were typically 2% too large with Pr or Nd and 1 to 2% too small with Dy to Tm, against 0.5% too large with Y, La or Lu.", "Without spin–orbit coupling, a narrow gap in r²SCAN+rVV10 of a compound of Sb, Te, Hg or Tl can be too wide as well as too narrow.", "With spin–orbit coupling a gap in r²SCAN+rVV10 is usually too narrow, so it needn't be nearer the real one than the gap without.", "Its values with spin–orbit coupling are our DFT code's without it, plus the changes that VASP finds in r²SCAN, since our DFT code can't add it with our PAW files that hold 4f electrons in the core."], "structure": {"cell": {"a": 9.591, "b": 4.26, "c": 12.087, "beta": 113.64}, "sites": [["Cs", "2e", 0.2288, 0.25, 0.2786], ["Er", "2e", 0.6279, 0.25, 0.1579], ["Ge", "2e", 0.1176, 0.25, 0.5511], ["Te", "2e", 0.1232, 0.25, 0.7732], ["Te", "2e", 0.6145, 0.25, 0.9043], ["Te", "2e", 0.6762, 0.25, 0.4256]], "relaxed_in": "r²SCAN+rVV10", "before_relaxation": {"source": "a calculated one from the Alexandria database", "space_group": "P2_1/m", "cell": {"a": 9.818, "b": 4.318, "c": 12.257, "beta": 113.43}, "sites": [["Cs", "2e", 0.2327, 0.25, 0.2789], ["Er", "2e", 0.6321, 0.25, 0.1562], ["Ge", "2e", 0.1165, 0.25, 0.5553], ["Te", "2e", 0.1227, 0.25, 0.7777], ["Te", "2e", 0.605, 0.25, 0.9002], ["Te", "2e", 0.6815, 0.25, 0.4225]]}}, "values": {"formation_energy_eV_per_atom": -1.111, "energy_above_hull_meV_per_atom": 6, "band_gap_eV": 0.88, "gap_is_direct": false, "least_direct_gap_eV": 0.91, "density_g_per_cm3": 5.55, "volume_Å3_per_atom": 37.7, "magnetic_order_without_4f_moments": "none", "formation_energy_with_spin_orbit_eV_per_atom": -1.099, "band_gap_with_spin_orbit_eV": 0.69, "least_direct_gap_with_spin_orbit_eV": 0.7, "dimensions_of_bonding": 3, "is_polar": false, "nearest_neighbours_Å": {"Ge–Te": 2.66, "Er–Te": 3.02, "Cs–Te": 3.79}, "neighbours": {"Cs": "7 Te at 3.79 to 3.94 Å and 1 Ge at 3.85 Å", "Er": "6 Te (3 at 3.02, 2 at 3.06 and 1 at 3.08 Å) [ErTe₆ octahedron]", "Ge": "3 Te (1 at 2.66 and 2 at 2.84 Å) and 2 Ge at 2.99 Å [GeTe₃, with angles of 97 and 100°]", "Te1": "1 Ge at 2.66 Å, 2 Er at 3.06 Å and 2 Cs at 3.83 Å", "Te2": "3 Er at 3.02 Å and 2 Cs at 3.79 Å", "Te3": "2 Ge at 2.84 Å, 1 Er at 3.08 Å and 3 Cs (1 at 3.93 and 2 at 3.94 Å)"}, "shortest_distances_of_other_pairs_Å": {"Er–Ge": 4.0}, "lowest_mixture_of_other_formulas": [{"formula": "CsErTe2", "space_group": "R-3m", "share_of_atoms": 0.667, "formation_energy_eV_per_atom": -1.641, "structure_is_by_analogy": true}, {"formula": "GeTe", "space_group": "R-3m", "share_of_atoms": 0.333, "formation_energy_eV_per_atom": -0.069, "structure_is_from": "Alexandria"}], "energy_above_that_mixture_meV_per_atom": 6}, "notes_on_the_results": {"notes": ["Through its 6 Te, Er shares edges with 4 Er and 2 Ge. Through its 3 Te, Ge shares edges with 2 Er, and corners with 2 Ge (Ge–Te–Ge 97°). That count leaves out Cs.", "The formation energy is relative to bcc Cs, hcp Er (taken without spin, though weak 5d moments would lower that metal by about 20 meV per atom in r²SCAN with 4f frozen), diamond Ge and trigonal Te.", "The relaxed crystal is itself among the listed phases, one from Alexandria.", "No moments survive from a start with parallel spins.", "The band gap is indirect, from a point near k = (0, 0.09, 0) to the zone-boundary point k = (0, 0, 0.5). The least direct gap lies at the zone-boundary point k = (0, 0, 0.5). Here k is in the reciprocal axes of the conventional cell.", "In VASP's r²SCAN, the gap with spin–orbit coupling is 0.69 eV, against 0.88 eV without it. Its band edges weren't searched for again with spin–orbit coupling, so its gap with that may be too wide."], "on_the_method": {"known_error": "On compounds with a large volume per atom in our tests, it missed measured formation enthalpies by 0.06 eV per atom and volumes by 1.7% on average. Its competing phases and elements may have used any of our builds. Put on one zero, their energies agreed within 0.13 meV per atom in nine of ten, but about one magnetic run in fifty ended in another state."}}, "run_times": {"relaxation_and_ground_state": ["The learned potential PET-OMat, first guess at the structure, which DFT may not use (12 atoms): 9 s on 4 vCPUs (AMD EPYC).", "Our DFT code, r²SCAN+rVV10 single point (12 atoms, 18 k-points, spin-polarised): 27 s on 4 vCPUs (Intel Xeon).", "Our DFT code, r²SCAN+rVV10 single point (12 atoms, 128 k-points): 17 s on 16 vCPUs (Intel Xeon).", "Our DFT code, r²SCAN+rVV10 relaxation, 2 runs (12 atoms): 13 s (96 k-points, 2 steps) and 46 s (48 k-points, 8 steps) on 16 vCPUs (Intel Xeon).", "Our DFT code, r²SCAN+rVV10 single point with band energies, 3 runs (12 atoms, 60 k-points): from 13 s (bands at 10 k-points) to 48 s (bands at 115 k-points) on 16 vCPUs (Intel Xeon), summing to 83 s."]}}